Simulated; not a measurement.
{"formula": "Ca2MnIr3Ga4", "space_group": "P-4m2", "property": "magnetic moments under pressure", "method": {"name": "r²SCAN, from cells of slightly less and more volume with the shape and atoms relaxed, at 0 K", "program": "dft", "known_error": "In our tests of r²SCAN on three strongly magnetic metals, the net moment's fall with pressure was within 12% of the measured one in two of them, but three times too small in YFe₂, and in 29 crystals whose d ln m/d ln V was 1 or more, another meta-GGA found no magnetic order in half, and typically differed by a factor of two in the rest."}, "notes": ["The values leave out spin–orbit coupling.", "The remaining notes are on the crystal's structure and ground state.", "r²SCAN can give a metal moments that are too large, or that the real one lacks, and can choose the wrong order."], "caution": "The crystal's structure or ground state is in some doubt; see the notes after the results.", "structure": {"cell": {"a": 4.069, "c": 10.99}, "sites": [["Ca", "2g", 0, 0.5, 0.2585], ["Mn", "1a", 0, 0, 0], ["Ir", "1b", 0.5, 0.5, 0], ["Ir", "2g", 0, 0.5, 0.6343], ["Ga", "1c", 0.5, 0.5, 0.5], ["Ga", "1d", 0, 0, 0.5], ["Ga", "2g", 0, 0.5, 0.8604]], "relaxed_in": "r²SCAN", "starting_structure": "a calculated one from the Alexandria database"}, "values": {"log_moment_slope_with_log_volume": 0.51, "hydrostatic_bulk_modulus_GPa": 108}, "ground_state": {"method": "r²SCAN", "program": "dft", "energy_above_hull_meV_per_atom": 59, "magnetic_order": "antiferromagnetic"}, "notes_on_the_results": {"notes": ["With 2% less and more volume (steps of 0.02 in ln V), and the shape and atoms relaxed, in the same magnetic order, the pressure changes by +2.26 and −2.08 GPa, which is a bulk modulus of 108 GPa. Each 1% of volume changes a by 0.49% and c by 0.01%.", "The integral of the spin density's size, which is 0.48 μB per atom, changes by −1.04% when squeezed and by +0.99% when stretched, so d ln m/d ln V is 0.51.", "The remaining notes are on the crystal's structure and ground state.", "In its magnetic order, a distortion strains the crystal by up to 0.6%, which is averaged out in the structure that is given."]}, "run_times": {"this_property": ["r²SCAN relaxation in a fixed cell, 8 runs (20 atoms, 280 k-points, spin-polarised): from 97 s to 4.2 min (both of those: 3 steps) on 16 vCPUs, summing to 23 min."]}}